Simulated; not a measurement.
{"formula": "K2CeYSe4", "space_group": "P2/m", "property": "refractive index and optical absorption", "method": {"name": "r²SCAN+rVV10 by independent particles, moved to HSE06's gap, without excitons, local fields, phonons or spin–orbit coupling", "program": "dft", "known_error": "We have no test on magnets, and in our tests on 54 other crystals with direct gaps over 1.2 eV, it missed the refractive index measured below the gap by 3% on average."}, "notes": ["Spin–orbit coupling, which is left out, splits a partly filled f shell, and may change the gap and this spectrum markedly.", "The onsets share the error of HSE06's gap. We have no test on such magnets, and in our tests on 44 magnetic insulators of 3d metals HSE06 missed the measured gap by 0.7 eV on average.", "Coordinates of k are in the reciprocal axes of the conventional cell.", "The remaining notes are on the crystal's structure and ground state.", "r²SCAN leaves the 4f electron of trivalent Ce at the Fermi level, which can make an insulator a metal. A partly filled 4f shell has several states in r²SCAN, and a calculation can end in one that is up to 0.1 eV per atom above the lowest.", "r²SCAN+rVV10 can choose the wrong magnetic order, or give one to a crystal that really has none."], "caution": "Some of these results are doubtful; see the notes after them.", "structure": {"cell": {"a": 7.403, "b": 4.272, "c": 7.942, "beta": 108.06}, "sites": [["K", "1a", 0, 0, 0], ["K", "1e", 0.5, 0.5, 0], ["Ce", "1f", 0, 0.5, 0.5], ["Y", "1g", 0.5, 0, 0.5], ["Se", "2m", 0.2462, 0, 0.7125], ["Se", "2n", 0.2716, 0.5, 0.2909]], "relaxed_in": "r²SCAN+rVV10", "starting_structure": "a calculated one from the Alexandria database"}, "values": {"refractive_index_at_long_wavelengths": 2.09, "electronic_permittivity": 4.36, "refractive_index_at_589_nm": 2.16, "refractive_index_at_589_nm_by_polarisation": {"perpendicular to the ab plane": 2.08, "along b": 2.2, "along a": 2.2}, "birefringence_at_long_wavelengths": 0.101, "birefringence_at_589_nm": 0.12, "abbe_number": 21, "onset_of_direct_absorption_at_1_per_μm_eV": 2.95, "onset_above_band_gap_eV": 0.14, "onset_of_direct_absorption_at_10_per_μm_eV": 4.96, "direct_absorption_at_589_nm_per_μm": 0, "efficiency_of_an_ideal_solar_cell_0.5_μm_thick_by_direct_absorption_percent": 3.4}, "ground_state": {"method": "r²SCAN+rVV10", "program": "dft", "energy_above_hull_meV_per_atom": 6, "magnetic_order": "ferromagnetic", "kind_of_order_is_decided_in_this_method": false}, "notes_on_the_results": {"notes": ["Every transition is moved up by 1.98 eV, which makes the least direct gap 2.84 eV, as in HSE06. The band gap in HSE06 is 2.81 eV, and without a phonon or the flip of a spin nothing is absorbed between the two.", "The transition across r²SCAN+rVV10's least direct gap, at the zone-boundary point k = (0.5, 0.5, −0.5), is weak: its Kane energy 2|p|²/m is 0.03 eV, as a mean over polarisations. The first transition at that point whose mean Kane energy is 1 eV or more lies 1.98 eV higher.", "Some polarisation reaches 1 per μm at 2.93 eV, but from 3.44 to 4.78 eV none does, and only at 4.85 eV do they all. The first polarisation lies along b and the last at 5° from c, 90° apart. In between, the strongest absorption falls back to 0.33 per μm, at 4.54 eV.", "Up to 10 eV, the mean ε₂, smoothed by 0.1 eV, has peaks of 0.17 at 3.1 eV, 7.1 at 5.6 eV and 7.5 at 8.3 eV.", "Sunlight (AM1.5G) offers 3.0 mA/cm² above the band gap of 2.81 eV, of which a film 500 nm thick on a mirror, with no reflection at its front, absorbs 1.5. With only the radiative loss of a perfect absorber with that gap, a film's efficiency would be 3.4%. That is as uncertain as the absorption near the edge.", "The shift exceeds the gap that it corrects, so the strength of the absorption near the edge is uncertain. Where that absorption is strong, the index is uncertain too, even at long wavelengths. In a magnet one shift for all transitions is crude, and those within an ion's own shell, which colour many such crystals, are missing. r²SCAN+rVV10 misplaces the f levels of Ce, so the transitions from or to them are unreliable.", "A weaker band lies below the main absorption, and the onset at 1 per μm may be either's.", "The remaining notes are on the crystal's structure and ground state.", "The magnetic order is undecided, since the lowest states are too close to rank with confidence.", "The gap depends on the order: in r²SCAN+rVV10 and on the same k-points, another state, with opposed spins and no net moment, has a gap that is 0.07 eV wider.", "Beside the open 4f shell of trivalent Ce, the gap in r²SCAN+rVV10 usually opens at the 4f levels, and one of this size was typically a third of HSE06's in our tests."]}, "run_times": {"this_property": ["HSE06 single point with band energies (8 atoms, 45 k-points, bands at 7 k-points, spin-polarised): 5.1 min on 16 vCPUs (Intel Xeon).", "r²SCAN+rVV10 single point with independent-particle optics, 2 runs (8 atoms, 168 k-points, spin-polarised): 31 s (1 k-point for the optics, 31 empty bands) and 6.9 min (60 empty bands, k·p interpolation between the k-points) on 16 vCPUs.", "Together these used 3.3 vCPU-hours."]}}